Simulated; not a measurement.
{"formula": "Sm(IO3)3", "space_group": "P2_1/c", "property": "effective masses", "method": {"name": "r²SCAN without spin–orbit coupling or phonons, as the bare bands' conductivity masses, averaged over each edge's carriers at 300 K", "program": "Our DFT code and BoltzTraP2 26.3.1"}, "notes": ["A carrier's mass is the harmonic mean over directions.", "The distance to the next band is the least at one k-point, among the states within 0.1 eV of the edge.", "Spin–orbit coupling on its heavy atoms can change the masses markedly.", "Real 4f levels, which are left out, can lie within the gap, and then take the place of a band edge.", "Coordinates of k are in the reciprocal axes of the conventional cell.", "The remaining notes are on the crystal's structure and ground state.", "Sm is calculated as trivalent, with its 4f electrons held in the core, so their moment and levels are left out. Its PAW file is pslibrary's, regenerated with an added f projector that was set by agreement with VASP.", "Sm's empty 4f level may really lie below the conduction band, and narrow the gap.", "The gap in r²SCAN is usually too narrow, unless a real 4f level lies inside it.", "The ground state's values with spin–orbit coupling are our DFT code's without it, plus the changes that VASP finds in r²SCAN, since our DFT code can't add it with our PAW files that hold 4f electrons in the core."], "caution": "Some of these results are doubtful; see the notes after them.", "values": {"electron_mass_mₑ": 4.0, "electron_masses_by_direction_mₑ": {"at 19° from [101]": 3.2, "along b": 3.5, "at 15° from [10−1]": 6.3}, "electron_density_of_states_mass_mₑ": 7.2, "effective_density_of_conduction_states_at_300_K_per_cm3": 4.9e+20, "conduction_bottom_at": "near k = (0.36, 0.4, −0.22)", "distance_to_the_next_conduction_band_eV": 0.0, "hole_mass_mₑ": 4.1, "hole_masses_by_direction_mₑ": {"at 4° from c": 2.2, "along b": 7.2, "at 4° from the normal to the bc plane": 7.4}, "hole_density_of_states_mass_mₑ": 4.0, "effective_density_of_valence_states_at_300_K_per_cm3": 2e+20, "valence_top_at": "zone-boundary point k = (0.5, 0, 0)", "distance_to_the_next_valence_band_eV": 0.0}, "structure": {"cell": {"a": 7.205, "b": 8.596, "c": 13.499, "beta": 99.6}, "sites": [["Sm", "4e", 0.1736, 0.2433, 0.1444], ["I", "4e", 0.1692, 0.7061, 0.112], ["I", "4e", 0.2681, 0.0223, 0.8904], ["I", "4e", 0.3282, 0.544, 0.8578], ["O", "4e", 0.0224, 0.5232, 0.3873], ["O", "4e", 0.0283, 0.1691, 0.4864], ["O", "4e", 0.1478, 0.6919, 0.825], ["O", "4e", 0.1586, 0.5274, 0.1824], ["O", "4e", 0.233, 0.2086, 0.8256], ["O", "4e", 0.3207, 0.0792, 0.0205], ["O", "4e", 0.338, 0.0285, 0.2327], ["O", "4e", 0.3627, 0.6641, 0.0466], ["O", "4e", 0.4745, 0.1727, 0.6354]], "relaxed_in": "r²SCAN", "starting_structure": "a calculated one from the Materials Project"}, "ground_state": {"method": "r²SCAN", "program": "our DFT code", "energy_above_hull_meV_per_atom": 6, "magnetic_order_without_4f_moments": "none"}, "notes_on_the_results": {"notes": ["The remaining notes are on the crystal's structure and ground state.", "The crystal lies 6 meV per atom above another structure of this formula, one built by analogy with a form of PrI₃O₉, in space group P2_1/c too but with its atoms arranged differently."], "on_the_method": {"known_error": "We have no test on bands as narrow as its electrons' and holes', whose masses depend strongly on the functional, and whose real carriers often hop as small polarons."}}, "run_times": {"this_property": ["Our DFT code, r²SCAN single point with band energies, 6 runs (52 atoms, 18 k-points): from 16 s (bands at 24 k-points) to 6.8 min (bands at 320 k-points) on 16 vCPUs, summing to 16 min.", "BoltzTraP2, band interpolation and Boltzmann transport (52 atoms, 22 bands, 443 irreducible k-points): 6 s on 4 vCPUs (Intel Xeon).", "Together these used 4.3 vCPU-hours."]}}